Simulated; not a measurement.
{"formula": "ZrTi4Cu", "space_group": "P4/mmm", "property": "relaxed structure and formation energy", "method": {"name": "r²SCAN", "program": "dft", "known_error": "On alloys and other crystals with few anions or none in our tests, it missed measured formation enthalpies by 0.05 eV per atom and volumes by 1.5% on average. Its competing phases and elements may have used any of our builds. Put on one zero, their energies agreed within 0.13 meV per atom in nine of ten, but about one magnetic run in fifty ended in another state."}, "notes": ["A learned potential took the relaxation's first steps, and DFT finished it. No distortion of lower symmetry was looked for, except any that an order of spins or orbitals brings, so the crystal may be unstable against one.", "The hull is built from a list of measured and predicted phases of these elements, in the same method. Most of those were relaxed by a learned potential and then loosely by DFT, which in a few left the potential's cell as it was.", "In our tests the cohesive energies of 22 transition metals missed by 0.4 eV per atom on average, and a compound carries its elements' errors in proportion.", "The states at the Fermi level are averaged over about 0.1 eV.", "A label such as Ti1 counts that element's sites, in the structure's order.", "The formation energy is relative to ω-Zr (lower in r²SCAN than its usual form), ω-Ti (lower in r²SCAN than its usual form) and fcc Cu.", "Our list of phases has no other structure of this formula, so none was compared."], "values": {"formation_energy_eV_per_atom": -0.004, "energy_above_hull_meV_per_atom": 57, "cohesive_energy_eV_per_atom": 4.72, "band_gap_eV": 0.0, "states_at_fermi_level_per_eV_per_atom": 0.87, "unenhanced_sommerfeld_coefficient_mJ_per_K2_per_mol_of_atoms": 2.05, "density_g_per_cm3": 5.56, "volume_Å3_per_atom": 17.24, "magnetic_order": "none", "dimensions_of_bonding": 3, "is_polar": false, "nearest_neighbours_Å": {"Ti–Cu": 2.69, "Ti–Ti": 2.82, "Zr–Zr": 2.93}, "neighbours": {"Zr": "4 Zr at 2.93 Å and 8 Ti at 3.15 Å [cuboctahedron]", "Ti1": "4 Cu at 2.69 Å and 9 Ti (4 at 2.82, 4 at 2.93 and 1 at 3.44 Å)", "Ti2": "8 Ti (4 at 2.82 and 4 at 2.93 Å) and 4 Zr at 3.15 Å [cuboctahedron]", "Cu": "8 Ti at 2.69 Å and 4 Cu at 2.93 Å [cuboctahedron]"}, "lowest_mixture_of_other_formulas": [{"formula": "Ti", "share_of_atoms": 0.5}, {"formula": "Ti2Cu", "space_group": "I4/mmm", "share_of_atoms": 0.25, "formation_energy_eV_per_atom": -0.117, "structure_is_from": "the Materials Project"}, {"formula": "Zr2Cu", "space_group": "I4/mmm", "share_of_atoms": 0.25, "formation_energy_eV_per_atom": -0.128, "structure_is_from": "the Materials Project"}], "energy_above_that_mixture_meV_per_atom": 57}, "structure": {"cell": {"a": 2.934, "c": 12.011}, "sites": [["Zr", "1a", 0, 0, 0], ["Ti", "2g", 0, 0, 0.3569], ["Ti", "2h", 0.5, 0.5, 0.1977], ["Cu", "1d", 0.5, 0.5, 0.5]], "relaxed_in": "r²SCAN", "before_relaxation": {"source": "a calculated one from the Alexandria database", "space_group": "P4/mmm", "cell": {"a": 2.947, "c": 12.016}, "sites": [["Zr", "1a", 0, 0, 0], ["Ti", "2g", 0, 0, 0.3543], ["Ti", "2h", 0.5, 0.5, 0.1959], ["Cu", "1d", 0.5, 0.5, 0.5]]}}, "notes_on_the_results": {"notes": ["No lower state came from starting with parallel or opposed spins."]}, "run_times": {"relaxation_and_ground_state": ["The learned potential PET-MAD, first guess at the structure, which DFT may not use (6 atoms): 15 s on 4 vCPUs (AMD EPYC).", "r²SCAN single point, 18 runs: from 7 s (6 atoms, 288 k-points, light settings) to 30 s (12 atoms, 144 k-points, spin-polarised, light settings) on 4 vCPUs, summing to 4.6 min.", "r²SCAN relaxation (6 atoms, 392 k-points, 7 steps): 16 s on 4 vCPUs (AMD EPYC).", "r²SCAN single point with band energies (6 atoms, 484 k-points, bands at 207 k-points): 14 s on 4 vCPUs (AMD EPYC).", "Together these used 21 vCPU-minutes."]}}